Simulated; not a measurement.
{"formula": "Ba3CuPtO6", "space_group": "C2/c", "property": "lattice thermal conductivity", "of": {"temperature_K": 600}, "method": {"name": "the phonons' Boltzmann equation with three-phonon, four-phonon and isotope scattering but none by spins, and wave-like tunnelling between branches, on forces from r²SCAN", "program": "The DFT code, phono3py 4.13 and FourPhonon 1.3, with our own scripts for the force constants", "known_error": "In our test of r²SCAN near 300 K on 44 crystals that are bonded in three dimensions, it lay typically 13% above single crystals' measured values and 50% above polycrystals', and one in ten was off by a factor of 2. None of those was a metal or a magnet, or held hydrogen."}, "notes": ["The crystal is taken as perfectly ordered, and any mixing of its elements on one kind of site, as in a solid solution, would usually lower the conductivity, and greatly if their masses differ widely.", "The conductivity is a mean over directions, for the perfect lattice as it is at 0 K, whether or not that survives to this temperature.", "The force constants were fitted to the forces in 70 randomly displaced supercells, with Born charges found by perturbation theory with PBEsol+U, on the crystal as relaxed in that, with a U of 7 eV on Cu.", "The forces are those of the antiferromagnetic state that was calculated, at 0 K. Heat that the spins carry is left out, and so is their scattering of phonons. That scattering would lower the lattice's part, above all where the spins are disordered. In our test at 300 K, MnF₂, MnO and MnTe, and NiO and Fe₂O₃ with a U, came out at 0.7 to 1.4 times their measured conductivities, but Cr₂O₃ at 3.4 times.", "The strongest bonds set the cubic forces' share, which says little of a loosely held atom.", "The carriers' medians are weighted by the heat that each mode carries, and that of the free path needn't be the product of the other two. These medians follow whichever modes still carry the heat, so more scattering can raise them.", "Branches are counted from the lowest at each wavevector.", "The phonons' mesh has 250 wavevectors, and a listed mode's share of the heat is that of all its equivalent wavevectors together. The modes nearest Γ also stand for the longer waves that the mesh misses, so their shares, and those of the lowest frequencies, depend on the mesh.", "Tunnelling between branches is in the conductivity, and is left out of the shares of the heat and of the medians.", "An element's sites are numbered in the order in which the structure lists them.", "The heat capacity and the diffusivity too are the vibrations' alone.", "Wavevectors q are in the reciprocal axes of the conventional cell.", "The values leave out spin–orbit coupling.", "The remaining notes are on the crystal's structure and ground state.", "r²SCAN can choose the wrong magnetic order, or give one to a crystal that really has none."], "caution": "The crystal's structure or ground state is in some doubt; see the notes after the results.", "structure": {"cell": {"a": 9.676, "b": 10.235, "c": 6.987, "beta": 93.34}, "sites": [["Ba", "4e", 0, 0.1, 0.25], ["Ba", "8f", 0.1822, 0.4246, 0.3781], ["Cu", "4e", 0, 0.6967, 0.25], ["Pt", "4c", 0.25, 0.25, 0], ["O", "8f", 0.0586, 0.3301, 0.0255], ["O", "8f", 0.1495, 0.0791, 0.9257], ["O", "8f", 0.2041, 0.312, 0.7251]], "relaxed_in": "r²SCAN", "starting_structure": "a guess, made by putting other elements into another crystal's structure, and relaxing or resizing it with learned potentials"}, "values": {"conductivity_W_per_m_K": 2.5, "conductivity_by_axis_W_per_m_K": {"a": 2.8, "b": 1.8, "c": 2.7}, "principal_conductivities_W_per_m_K": [1.8, 2.3, 3.3], "isotopically_pure_conductivity_W_per_m_K": 2.5, "conductivity_in_100_nm_grains_W_per_m_K": 2.0, "conductivity_by_axis_within_one_100_nm_grain_W_per_m_K": {"a": 2.3, "b": 1.5, "c": 2.3}, "frequency_below_which_heat_is_carried_in_100_nm_grains_cm-1": {"50%": 58, "90%": 179}, "percent_of_heat_by_the_lowest_three_branches_in_100_nm_grains": 61, "lattice_thermal_diffusivity_mm2_per_s": 0.98, "isochoric_heat_capacity_MJ_per_m3_K": 2.51, "heat_carriers": {"median_free_path_nm": 16, "median_speed_km_per_s": 2.2, "median_lifetime_ps": 6.2, "percent_of_heat_capacity_that_carries_half_the_heat": 0.91}, "frequency_below_which_heat_is_carried_cm-1": {"50%": 53, "90%": 163}, "percent_of_heat_by_frequency_cm-1": {"0 to 50": 48, "50 to 100": 29, "100 to 150": 12, "150 to 200": 5, "200 to 250": 1, "250 to 300": 1, "over 300": 4}, "percent_of_heat_by_branch": {"1": 21, "2": 26, "3": 22, "4": 3, "5": 1, "6": 1, "7 to 66": 27}, "modes_that_carry_the_most_heat": [{"branch": 3, "at": "q = (1/5, 0, 0)", "equivalent_wavevectors": 2, "frequency_cm-1": 31, "speed_km_per_s": 4.4, "lifetime_ps": 22, "percent_of_heat": 3.3}, {"branch": 3, "at": "q = (0, 1/5, 0)", "equivalent_wavevectors": 2, "frequency_cm-1": 29, "speed_km_per_s": 4.3, "lifetime_ps": 19, "percent_of_heat": 2.5}, {"branch": 3, "at": "q = (1/5, 1/5, 0)", "equivalent_wavevectors": 4, "frequency_cm-1": 41, "speed_km_per_s": 4.1, "lifetime_ps": 10, "percent_of_heat": 2.4}, {"branch": 2, "at": "q = (1/5, 0, 0)", "equivalent_wavevectors": 2, "frequency_cm-1": 20, "speed_km_per_s": 3.0, "lifetime_ps": 34, "percent_of_heat": 2.3}, {"branch": 2, "at": "q = (1/5, 1/5, 0)", "equivalent_wavevectors": 4, "frequency_cm-1": 26, "speed_km_per_s": 2.7, "lifetime_ps": 23, "percent_of_heat": 2.3}, {"branch": 3, "at": "q = (0, 1/5, 1/5)", "equivalent_wavevectors": 4, "frequency_cm-1": 53, "speed_km_per_s": 4.2, "lifetime_ps": 7.7, "percent_of_heat": 2.2}, {"branch": 3, "at": "q = (0, 0, 1/5)", "equivalent_wavevectors": 2, "frequency_cm-1": 45, "speed_km_per_s": 4.4, "lifetime_ps": 9.7, "percent_of_heat": 2.1}, {"branch": 2, "at": "q = (0, 0, 1/5)", "equivalent_wavevectors": 2, "frequency_cm-1": 28, "speed_km_per_s": 2.9, "lifetime_ps": 21, "percent_of_heat": 2.0}], "heat_capacity_weighted_anharmonic_linewidth_percent_of_frequency": 3.8, "cubic_forces_at_classical_thermal_displacements_percent_of_harmonic": 23, "four_phonon_percent_of_heat_carrying_phonons_scattering": 7, "tunnelling_percent_of_conductivity": 17}, "ground_state": {"method": "r²SCAN", "program": "dft", "energy_above_hull_meV_per_atom": 0, "magnetic_order": "antiferromagnetic"}, "notes_on_the_results": {"notes": ["The direction of the lowest principal value lies along b.", "The conductivity would be 6% higher without four-phonon scattering, and unchanged in the relaxation-time approximation.", "Our own correction for the longest sound waves, which phono3py's mesh samples poorly, gives 12% of the conductivity.", "The grains' walls are taken to scatter every phonon. The conductivity in grains includes 0.42 W/(m K) of tunnelling, which was calculated again with the walls' scattering added to the modes' widths. The values by axis within one grain include tunnelling.", "Tunnelling isn't calculated again for the mean values without four-phonon scattering and with one isotope of each element, but is held at 0.42 W/(m K).", "By the fitted force constants, the lowest optical mode at Γ is 81 cm⁻¹, with 96% of its kinetic energy on Ba (50% on Ba1 and 46% on Ba2); and the lowest mode of the waves that double the cell, at q = (1/2, 1/2, 0), is 48 cm⁻¹, with 65% of its kinetic energy on Ba (57% on Ba2) and 16% on Pt. A mode can be low because its atoms are heavy, so these shares needn't show which atom is held most loosely.", "A separate calculation of its harmonic spectrum, by frozen waves, found no imaginary mode at its own wavevectors.", "The remaining notes are on the crystal's structure and ground state.", "Without a U, the gap in r²SCAN of a compound with moments on an open d shell can be several times too narrow."]}, "run_times": {"this_property": ["Drawing of randomly displaced supercells: 2 s on 4 vCPUs (AMD EPYC).", "r²SCAN single point, 74 runs (spin-polarised): from 21 s (66 atoms, 6 k-points) to 1.7 min (110 atoms, 12 k-points) on 16 vCPUs, summing to 61 min.", "PBEsol+U single point, 4 runs (22 atoms, spin-polarised): from 15 s (16 k-points, light settings) to 34 s (30 k-points) on 4 vCPUs (AMD EPYC), summing to 96 s.", "PBEsol+U single point (22 atoms, 128 k-points, spin-polarised): 37 s on 16 vCPUs (AMD EPYC).", "PBEsol+U search for the lowest filling of the orbitals, 2 runs (22 atoms, spin-polarised, light settings): 20 s (12 k-points) and 22 s (8 k-points) on 4 vCPUs (AMD EPYC).", "PBEsol+U relaxation (22 atoms, 54 k-points, spin-polarised, 6 steps): 39 s on 16 vCPUs (AMD EPYC).", "PBEsol+U single point with band energies, 2 runs (22 atoms, 128 k-points, spin-polarised): 40 s (bands at 21 k-points) and 73 s (bands at 129 k-points) on 16 vCPUs (AMD EPYC).", "PBEsol+U DFPT permittivity and Born charges with their ground state (22 atoms, 75 k-points, further k-points of its own for the field's response, spin-polarised): 1.7 min on 16 vCPUs (AMD EPYC).", "phono3py and FourPhonon, phonon Boltzmann transport with three-phonon scattering and randomly sampled four-phonon processes, after a fit of force constants to given forces (22 atoms, 250 three-phonon q-points): 4.3 min on 16 vCPUs (Intel Xeon).", "Together these used 19 vCPU-hours."]}}